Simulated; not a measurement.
{"film": "Ir", "face": "Ir(211)", "precursor": "Ir(acac)3", "co_reactants": ["H2"], "abbreviations": {"Hacac": "acetylacetone (enol), C5H8O2", "acac": "acetylacetonate, C5H7O2"}, "about": "A calculated cycle of thermal atomic layer deposition (ALD), in growth on one face of the film itself, so it says nothing of nucleation on another material. Its values are calculated, and use a measurement only where they say so. The precursor and the process may never have been tried, and volatility wasn't calculated. * marks an adsorbed species, (g) a gas and (s) a solid. Formulas show which atoms are joined, and no multiple bonds.", "caveat": "In rev-vdW-DF2's tests of this slab with Cl, CO and an adatom, a finer k-mesh than the energies' moved an energy of adsorption by up to 0.008 eV (0.4%), a wider cell (where the site was the same) by 0.009 eV (0.5%), and more held layers by 0.02 eV (1.2%), where the percentages are of those energies' mean size.", "series": ["Thermal ALD on Ir(211) with H2, in which the metal's precursor changes", "Thermal ALD on Ir(211) from Ir(acac)3, in which the co-reactant changes", "Thermal ALD from Ir(acac)3 and H2, in which the film or its face changes"], "conditions": "Ir(acac)3 at 10 Pa for 2 s, then H2 at 100 Pa for 10 s, each followed by 5 s in vacuum.", "method": {"slab": "The slab was cut from the crystal at rev-vdW-DF2's lattice (a = 3.859 Å), and is 8.5 Å thick, with its lowest 50% of atoms held. It has (111) terraces three atoms wide, between (100) steps.", "dft": "Plane-wave PAW DFT in our DFT code. Each adsorbed fragment and each step was calculated alone on a slab about 11 to 14 Å wide. Learned potentials proposed poses and paths, and rev-vdW-DF2 gave the structures and the adsorbates' harmonic vibrations. r²SCAN+rVV10, optB88-vdW and RPBE are single points on those. optB88-vdW is close kin to rev-vdW-DF2, so their agreement shows little. RPBE has no dispersion, and can leave a molecule unbound on those structures, which acts as a false barrier to its landing, so its kinetics means little for bulky precursors.", "network": "The steps were listed by rule: the loss of each ligand, the scissions of small fragments, chosen transfers of H and of ligands, and the ways to volatile products. A step outside that list may be faster. A metal complex or silane that any of our cycles doses is taken only in the pose in which it lands, even where a step makes it on the face. Some have a form that is lower by 0.2 to about 2 eV, so such a step can be far too slow. A larger ligand breaks down only by the one or two routes that a rough search with the learned potential PET-MAD found easiest, and takes H in one order. That choice matters: for one Ru precursor, adding other cycles' carbon fragments cut the growth 7 to 600 times, and the precursor's own deposition thousands of times.", "rates": "Harmonic transition-state theory, on the adsorbates' own modes less a saddle's lowest, with those under 50 cm⁻¹ raised to that, and ideal gases with their full entropy. There's no tunnelling, and equivalent paths count once. Diffusion and a molecule's landing in its adsorbed state are assumed to have no barrier. An atom joins or leaves a solid, with no barrier, as a bare adatom. On a flat face a lone one usually lies well above the solid, so the last ligand may leave more easily at a real step or island. A metal atom can also do so with one of the face's O, as at a kink, and in a further run with one halogen. Either can give etching, which may or may not be real. Where DFT's layers of a compound film's own elements, or of Al or Zn, gather into islands, atoms also pass straight between those and the solids, which can speed etching as well as growth, though a step's values are a lone adatom's. Other atoms first have to leave theirs.", "simulation": "Our own mean-field rate equations, with 15 sites a nm² and nothing fitted to measurements, ran from the clean face for up to 100 cycles. Residues can go on building up for thousands, so even a growth that isn't marked as still changing may later fall, or stop. By-products never return, one with a metal, Si or B but no C or H leaves no faster than its vapour pressure in that functional allows (where it isn't also a reactant, and the calculated solids and 100 Pa of O2 can make it up; RPBE's is often many powers of ten above the others', and can give false etching), and the face keeps its structure. In a cycle, residues stay on top and block the face, and a solid that their chemical potentials favour is only noted. The precursor was also run by itself, on the steps that all its cycles on this face share, and once more with its metal's carbides, nitrides, oxides and phosphides free to grow and one atomic layer of the film within reach. Any carbon of its own can also become graphite, with no barrier, in a third such run, and in no other. In those three its own O, and its N except on a nitride, are crowded as its other fragments are. No other solid has a surface of its own, so the model can miss the growth of an oxide that ends a real window. The cycles ended sooner only where they repeated exactly, or were very slow to integrate. Any others are marked as still changing if their deposit varied by over 5% plus 0.005 atoms a nm² in the last 30, unless they swing. A swing's mean can depend on the time steps. Bare foreign adatoms that are under 1e-20 a site name no solid, unless the face also holds islands of them, or bare carbon chains.", "crowding": "A fragment's binding weakens as in DFT's layers of it, or of one with the same two or more atoms other than H, and steeply beyond the densest, which a small cell can make too sharp for a large ligand. Any other, and NH3, is raised by the layer's spreading pressure times its van der Waals footprint, and if it's volatile by at most its binding. Any attraction in DFT's layers is left out, unless single atoms gather into islands. A gas with a calculated vapour pressure counts as volatile above 1e-4 Pa, a sharp switch that can itself start or stop the growth. Only this cycle's own layers lend their curves, so another cycle on this face may crowd the same fragment differently. A molecule that may lie on top of the layer takes almost no room, so one that evaporates slowly can pile up past a layer. A metal complex's saddle is raised as its reactants are, and any other by the mean of its two sides. There are no hydrogen bonds between unlike species, so NH3 and H2O are hindered too much. In 5678 of our rev-vdW-DF2 calculations of a fragment or a saddle in a layer of another, made after this rule was chosen, the mean rise was 0.52 eV, and 0.80 eV by this rule, whose mean error was 0.50 eV (77% of the rises' mean size). 40% of those layers were of O, CO, Cl or F, and 75% on pure metals. A full layer can jam, since a step's products need their whole size in it, which can give a false lack of growth. Growth can be very sensitive to those sizes: making one residue 7% smaller cut one cycle's a hundredfold, and giving fragments that differ only in H their own sizes, in place of one, moved some onsets by over 200 K, in several functionals alike. The model also assumes that H crowds only H, that bare metal atoms crowd only each other, that a co-reactant's own O, N, halogen, Si, B, Al or Zn species crowd only each other (but for O beside a halide or oxide precursor), and that all the rest crowd each other. In DFT's layers those groups do crowd each other. The assumption stands in for a real layer's defects and for reactions on top of it, so the groups' amounts can add up to more than a real face holds. One further run has a single group. Where a layer was calculated in two cells, and its lone fragment binds more strongly in the wider one than in the narrower, that gain is left out, as is any smaller repulsion."}, "checks_against_measurements": ["This model missed our pass mark against published processes (70% of each outcome right, and temperatures within 50 K, better than guessing their median and 75% in order). So did an earlier version, whose cases guided its changes. It ran at its own doses, on flat faces, and is fitted to no case, but wasn't built blind to any. Growth counted, self-limited or not, at any temperature that the paper tried, unless one foreign solid stayed favoured. The figures are rev-vdW-DF2's. Its new cases are too few for a pass. Of 6 processes that grew the metal, it grew it in 3, but all of those are just old cases with one more dose. In 6 that grew an oxide or a nitride, it grew no metal, but nothing else either. For 7 precursors, its temperatures of decomposition were a mean 219 K from the published ones (42% of the absolute temperature; +162 K with its sign), or 120 K (23%; +40 K) if their carbon can become graphite, against 85 K for guessing their median. Many of the published ones are only upper bounds, and one is disputed. On the old cases, which are no test of the changes, it grew the metal in 19 of the 24 that did (RPBE in 4, and rev-vdW-DF2 in 2 if every adsorbate crowds every other), and wrongly in 3 of the 11 that didn't. It was off by 78 K (16%; +58 K) in 18 lowest reported temperatures of growth, against 47 K for guessing, and by 267 K (50%; +255 K) in 8 of decomposition, or 126 K (24%; +37 K) with graphite, against 86 K. Temperatures outside 50 to 650 °C count as those ends, and without graphite 9 of the 15 precursors didn't decompose below 650 °C. Most of the processes that grew the metal burn the ligands of Ru, Rh or Ir, and none confirms the model's growth from a chloride, or of a silicide or an aluminide.", "Against the tabulated enthalpies of 26 whole reactions of 12 precursors (halides, carbonyls and RuO₄), for each molecule of precursor, the mean absolute error was 1.57 eV (47% of the mean size) in rev-vdW-DF2, 1.59 (47%) in r²SCAN+rVV10, 1.94 (57%) in optB88-vdW and 1.76 (52%) in RPBE. Every one was too far uphill in every method, so the methods' spread doesn't show this error. VASP repeated three of them in all but RPBE, and was a further 0.05 to 0.36 eV uphill (2% to 13% of the error). In rev-vdW-DF2, 93 differences between them of over 0.3 eV (5.1 on average) were 15% off, and 95% had the right sign. So rev-vdW-DF2 missed our pass mark (0.5 eV and 15%). For 3 that burn two precursors' ligands, the mean absolute error was 5.53 eV (8.9% of the mean size) in rev-vdW-DF2, 4.46 (7.1%) in r²SCAN+rVV10, 5.67 (9.1%) in optB88-vdW and 4.88 (7.8%) in RPBE. So rev-vdW-DF2 missed our pass mark (the same).", "Against 15 barriers of small molecules on Ru, Rh, Ir and NiAl, derived from measurements (three are those of functionals that match molecular beams, one of them RPBE), the mean absolute error was 0.41 eV (46% of the mean size) in rev-vdW-DF2, 0.50 (55%) in r²SCAN+rVV10, 0.35 (39%) in optB88-vdW and 0.16 (18%) in RPBE. On average rev-vdW-DF2 put the 7 from the gas 0.56 eV (77%) too low, the 5 splittings on the surface 0.29 eV (31%) too low and the 3 recombinations 0.28 eV (22%) too high. In rev-vdW-DF2, 29 differences between them of over 0.2 eV (0.87 on average) were 58% off, and 86% had the right sign. So rev-vdW-DF2 missed our pass mark (0.2 eV and 25%, with differences under 50% off and 85% right in sign). RPBE met it. Trends between faces are barely tested. No measured case had a halogen, a precursor or a large ligand, or was on Mo or a silicide.", "Against 9 binding energies of H, O and small molecules on Ru, Rh and Ir, derived from measurements, the mean absolute error was 0.33 eV (29% of the mean size) in rev-vdW-DF2, 0.49 (43%) in r²SCAN+rVV10, 0.33 (29%) in optB88-vdW and 0.29 (25%) in RPBE. In rev-vdW-DF2, all of them were too strong. RPBE's error is mostly that of NH₃ and two alkanes, which it binds too weakly or not at all. In rev-vdW-DF2, 7 differences between them of over 0.2 eV (0.61 on average) were 25% off, and 100% had the right sign. So rev-vdW-DF2 missed our pass mark (0.2 eV and 25%, with differences under 50% off and 85% right in sign). Trends between faces are barely tested. No measured case had a halogen, a precursor or a large ligand, or was on Mo or a compound."], "this_network": {"fragments": 59, "steps": {"with a saddle": 84, "with no saddle on their lowest proposed path": 2, "with an estimated top": 1}, "layers": 11}, "how_steps_are_given": "Each functional's list is the reaction energy and the barrier (electronic, in eV), and log10 of the rate constant per second at 200, 300 and 400 °C. All are for the bare face, and count from reactants that lie apart, so crowding changes them. A rate is the constant times each reactant's coverage, and a landing's is for one site at its dose's pressure. The bonds and the prefactor are rev-vdW-DF2's, and the prefactor goes with the electronic barrier at 300 °C. The lists of fastest steps rank only scissions, chosen transfers and desorption, and not additions or most other reverse steps, which may be faster.", "cycle": {"simulation": "rev-vdW-DF2's at 325 °C", "outcome": "self-limited growth", "its last cycle's balance for each Ir atom, to two figures, without traces but with side reactions, which an endless supply of gas can make huge": "Ir(acac)3(g) + 6 H2(g) → Ir(s) + 0.75 C2H4(g) + 6 CO(g) + 7.5 CH4(g)", "route": "One closed route along that cycle's net flows, for one unit of Ir. Others run beside it, so its net reaction needn't be the balance.", "net": {"reaction": "Ir(acac)3(g) + 15/2 H2(g) → Ir(s) + 6 CO(g) + 9 CH4(g)", "electronic energy, and free energy at 200, 300 and 400 °C with each gas at 1 bar, in eV": {"rev-vdW-DF2": [-0.77, -5.93, -7.07, -8.17], "r²SCAN+rVV10": [-0.9, -6.06, -7.2, -8.3], "optB88-vdW": [-0.89, -6.05, -7.19, -8.29], "RPBE": [-3.91, -9.07, -10.21, -11.31]}, "agreement": "The functionals agree on the sign at 300 °C, where they differ by up to 3.14 eV, or 40% of its mean size.", "by_other_methods": {"about": "Enthalpy at 298 K, partly from measurement. The gases and the solid's free atoms are in each method, in Gaussians, with rev-vdW-DF2's vibrations. The atoms condense by their elements' measured enthalpies of sublimation (CRC Handbook, 2000), and a compound forms from its elements in rev-vdW-DF2. It has no spin–orbit coupling, whose lowering of a heavy atom would put deposition further downhill. No rate or simulation uses it. Against the tabulated enthalpies of 12 reductions of gaseous halides and oxides by H₂, the mean absolute error was 0.46 eV (20% of the mean size) in ωB97M-V, 0.55 (23%) in ωB97M(2) and 0.35 (15%) in CCSD(T). So ωB97M-V missed our pass mark (0.5 eV and 15%). On the 26 reactions by which the slabs' methods were checked, the mean absolute error was 0.72 eV (21% of the mean size) in ωB97M-V, 0.85 (25%) in ωB97M(2) and 0.32 (9.4%) in CCSD(T). On the 3 that burn ligands, the mean absolute error was 1.68 eV (2.7% of the mean size) in ωB97M-V, 1.68 (2.7%) in ωB97M(2) and 0.32 (2.1%) in CCSD(T) (on the 1 that gave a value). No scored case had Rh or Ir.", "enthalpy_at_25_°C_eV": {"ωB97M-V": -2.85, "ωB97M(2)": -2.47}}}, "doses": [{"dose": "Ir(acac)3", "sum": "Ir(acac)3(g) → Ir(s) + 6 CO(g) + 21/2 H2(g) + 9/2 C2*", "steps": [{"step": "Ir(acac)3(g) → Ir(acac)3*", "rev-vdW-DF2": [-3.22, 0.0, 3.6, 3.5, 3.5], "r²SCAN+rVV10": [-3.99, 0.0, 3.6, 3.5, 3.5], "optB88-vdW": [-3.32, 0.0, 3.6, 3.5, 3.5], "RPBE": [-0.34, 0.0, -1.5, -2.0, -2.4]}, {"step": "Ir(acac)3* → Ir(CH3C(O)CC(CH3)O)(acac)2* + H*", "rev-vdW-DF2": [-1.62, 0.65, 6.8, 7.7, 8.3], "r²SCAN+rVV10": [-1.89, 0.43, 9.2, 9.6, 10.0], "optB88-vdW": [-1.47, 0.77, 5.5, 6.7, 7.4], "RPBE": [-0.4, 1.73, -4.7, -1.8, 0.3], "bonds_at_the_saddle": "C–H 1.43 Å", "log10_prefactor": 13.4}, {"step": "Ir(CH3C(O)CC(CH3)O)(acac)2* → Ir(acac)2* + CH3C(O)CC(CH3)O*", "rev-vdW-DF2": [-2.15, 0.33, 10.1, 10.6, 10.9], "r²SCAN+rVV10": [-2.28, 0.32, 10.2, 10.7, 11.0], "optB88-vdW": [-1.93, 0.43, 9.0, 9.7, 10.2], "RPBE": [-2.61, 0.32, 10.1, 10.6, 11.0], "bonds_at_the_saddle": "Ir–O 3.10 Å", "log10_prefactor": 13.5}, {"step": "Ir(acac)2* → Ir(acac)* + acac*", "rev-vdW-DF2": [-0.45, 0.56, 7.2, 8.2, 9.0], "r²SCAN+rVV10": [-0.45, 0.6, 6.7, 7.8, 8.6], "optB88-vdW": [-0.4, 0.45, 8.3, 9.2, 9.8], "RPBE": [-0.79, 0.57, 7.0, 8.1, 8.8], "bonds_at_the_saddle": "Ir–O 3.47 Å", "log10_prefactor": 13.1}, {"step": "Ir(acac)* → Ir(CH3C(O)CC(CH3)O)* + H*", "rev-vdW-DF2": [-0.35, 0.76, 6.5, 7.7, 8.6], "r²SCAN+rVV10": [-0.42, 0.81, 5.9, 7.3, 8.2], "optB88-vdW": [-0.22, 0.8, 6.1, 7.4, 8.3], "RPBE": [-0.04, 0.56, 8.6, 9.5, 10.1], "bonds_at_the_saddle": "C–H 1.51 Å", "log10_prefactor": 14.4}, {"step": "Ir(CH3C(O)CC(CH3)O)* → Ir* + CH3C(O)CC(CH3)O*", "note": "Its lowest proposed path only rose, with no saddle, so the barrier is a lower bound for that path.", "rev-vdW-DF2": [-0.19, 0.52, 6.5, 7.5, 8.3], "r²SCAN+rVV10": [-0.13, 0.63, 5.4, 6.6, 7.5], "optB88-vdW": [-0.3, 0.39, 7.9, 8.7, 9.3], "RPBE": [-0.65, 0.05, 11.5, 11.7, 11.8], "log10_prefactor": 12.2}, {"step": "acac* → CH3C(O)CC(CH3)O* + H*", "rev-vdW-DF2": [-0.38, 0.55, 8.3, 9.2, 9.8], "r²SCAN+rVV10": [-0.44, 0.57, 8.1, 9.0, 9.7], "optB88-vdW": [-0.37, 0.57, 8.2, 9.1, 9.7], "RPBE": [-0.48, 0.51, 8.8, 9.6, 10.1], "bonds_at_the_saddle": "C–H 1.49 Å", "log10_prefactor": 14.1}, {"step": "CH3C(O)CC(CH3)O* → CH3C(O)CC(CH2)O* + H*", "times": "3", "rev-vdW-DF2": [-0.12, 0.86, 4.5, 5.8, 6.7], "r²SCAN+rVV10": [-0.32, 0.89, 4.1, 5.5, 6.5], "optB88-vdW": [0.01, 0.89, 4.2, 5.6, 6.6], "RPBE": [0.61, 1.15, 1.4, 3.2, 4.6], "bonds_at_the_saddle": "C–H 1.93 Å", "log10_prefactor": 13.4}, {"step": "CH3C(O)CC(CH2)O* → CH3C(O)CC(CH)O* + H*", "times": "3", "rev-vdW-DF2": [-0.3, 0.63, 7.4, 8.3, 9.0], "r²SCAN+rVV10": [-0.48, 0.54, 8.4, 9.1, 9.7], "optB88-vdW": [-0.16, 0.77, 5.9, 7.1, 8.0], "RPBE": [-0.13, 0.81, 5.5, 6.8, 7.7], "bonds_at_the_saddle": "C–H 1.43 Å", "log10_prefactor": 13.9}, {"step": "CH3C(O)CC(CH)O* → CH2C(O)CC(CH)O* + H*", "times": "3", "rev-vdW-DF2": [-0.44, 0.71, 6.0, 7.1, 7.9], "r²SCAN+rVV10": [-0.49, 0.65, 6.6, 7.6, 8.3], "optB88-vdW": [-0.41, 0.79, 5.1, 6.3, 7.2], "RPBE": [-0.4, 0.91, 3.8, 5.3, 6.3], "bonds_at_the_saddle": "C–H 1.37 Å", "log10_prefactor": 13.3}, {"step": "CH2C(O)CC(CH)O* → CH2C(O)CCO* + CH*", "times": "3", "rev-vdW-DF2": [-0.09, 1.33, 0.4, 2.8, 4.5], "r²SCAN+rVV10": [-0.07, 1.38, -0.2, 2.3, 4.1], "optB88-vdW": [-0.05, 1.35, 0.2, 2.6, 4.3], "RPBE": [-0.26, 1.31, 0.6, 3.0, 4.6], "bonds_at_the_saddle": "C–C 2.25 Å", "log10_prefactor": 14.5}, {"step": "CH2C(O)CCO* → CHC(O)CCO* + H*", "times": "3", "rev-vdW-DF2": [-0.11, 0.64, 8.2, 9.2, 9.9], "r²SCAN+rVV10": [-0.22, 0.67, 7.8, 8.9, 9.6], "optB88-vdW": [-0.02, 0.67, 7.8, 8.9, 9.6], "RPBE": [-0.21, 0.47, 10.0, 10.7, 11.2], "bonds_at_the_saddle": "C–H 1.48 Å", "log10_prefactor": 14.8}, {"step": "CHC(O)CCO* → CHC(C)O* + CO*", "times": "3", "rev-vdW-DF2": [-1.73, 0.51, 8.3, 9.2, 9.9], "r²SCAN+rVV10": [-1.87, 0.59, 7.5, 8.5, 9.3], "optB88-vdW": [-1.75, 0.46, 8.8, 9.6, 10.2], "RPBE": [-2.02, 0.45, 9.0, 9.8, 10.3], "bonds_at_the_saddle": "C–C 1.93 Å", "log10_prefactor": 13.7}, {"step": "CHC(C)O* → CCO* + CH*", "times": "3", "rev-vdW-DF2": [-0.02, 0.92, 4.3, 5.9, 7.1], "r²SCAN+rVV10": [-0.06, 0.97, 3.8, 5.5, 6.7], "optB88-vdW": [0.04, 0.9, 4.4, 6.1, 7.2], "RPBE": [0.0, 0.91, 4.3, 5.9, 7.1], "bonds_at_the_saddle": "C–C 2.20 Å", "log10_prefactor": 14.0}, {"step": "CCO* → CO* + C*", "times": "3", "rev-vdW-DF2": [-1.06, 0.35, 9.6, 10.2, 10.7], "r²SCAN+rVV10": [-1.23, 0.32, 9.9, 10.5, 10.9], "optB88-vdW": [-1.14, 0.31, 10.0, 10.6, 11.0], "RPBE": [-1.28, 0.14, 11.8, 12.0, 12.2], "bonds_at_the_saddle": "C–C 1.76 Å", "log10_prefactor": 13.3}, {"step": "CO* → CO(g)", "times": "6", "rev-vdW-DF2": [2.45, 2.45, -9.7, -5.3, -2.3], "r²SCAN+rVV10": [2.71, 2.71, -12.5, -7.6, -4.2], "optB88-vdW": [2.4, 2.4, -9.1, -4.8, -1.9], "RPBE": [2.14, 2.14, -6.4, -2.6, 0.1], "log10_prefactor": 16.2}, {"step": "CH* → C* + H*", "times": "3/2", "rev-vdW-DF2": [0.05, 0.94, 4.4, 6.0, 7.1], "r²SCAN+rVV10": [-0.08, 0.89, 4.9, 6.4, 7.4], "optB88-vdW": [0.09, 0.99, 3.9, 5.5, 6.7], "RPBE": [0.12, 0.99, 3.9, 5.5, 6.7], "bonds_at_the_saddle": "C–H 1.51 Å", "log10_prefactor": 14.2}, {"step": "CH* + C* → CHC*", "times": "9/2", "rev-vdW-DF2": [-0.23, 1.12, 1.4, 3.5, 4.9], "r²SCAN+rVV10": [-0.16, 1.18, 0.8, 3.0, 4.5], "optB88-vdW": [-0.19, 1.12, 1.4, 3.4, 4.9], "RPBE": [-0.15, 1.17, 0.9, 3.0, 4.5], "bonds_at_the_saddle": "C–C 2.28 Å", "log10_prefactor": 13.3}, {"step": "CHC* → C2* + H*", "times": "9/2", "rev-vdW-DF2": [0.2, 1.07, 3.0, 4.9, 6.1], "r²SCAN+rVV10": [0.09, 1.04, 3.3, 5.1, 6.3], "optB88-vdW": [0.26, 1.13, 2.4, 4.3, 5.7], "RPBE": [0.26, 1.14, 2.4, 4.3, 5.6], "bonds_at_the_saddle": "C–H 1.53 Å", "log10_prefactor": 14.3}, {"step": "2 H* → H2*, with no saddle by assumption", "times": "21/2", "note": "Many starts of H2* fell apart as they relaxed on the learned potential PET-MAD, so the simulation lets it split and rejoin with no saddle, beside any path that has one. DFT didn't test that.", "reaction_energy_eV": {"rev-vdW-DF2": 1.48, "r²SCAN+rVV10": 1.76, "optB88-vdW": 1.35, "RPBE": 1.31}}, {"step": "H2* → H2(g)", "times": "21/2", "rev-vdW-DF2": [0.06, 0.06, 11.6, 11.6, 11.5], "r²SCAN+rVV10": [0.07, 0.07, 11.5, 11.5, 11.4], "optB88-vdW": [0.07, 0.07, 11.4, 11.4, 11.4], "RPBE": [-0.02, 0.0, 12.4, 12.2, 12.1], "log10_prefactor": 12.1}, {"step": "Ir* → Ir(s)", "reaction_energy_eV": {"rev-vdW-DF2": -0.52, "r²SCAN+rVV10": -0.51, "optB88-vdW": -0.49, "RPBE": -0.47}}]}, {"dose": "H2", "sum": "18 H2(g) + 9/2 C2* → 9 CH4(g)", "steps": [{"step": "H2(g) → H2*", "times": "18", "rev-vdW-DF2": [-0.06, 0.0, 5.8, 5.7, 5.7], "r²SCAN+rVV10": [-0.07, 0.0, 5.8, 5.7, 5.7], "optB88-vdW": [-0.07, 0.0, 5.8, 5.7, 5.7], "RPBE": [0.02, 0.02, 5.8, 5.7, 5.7]}, {"step": "H2* → 2 H*, with no saddle by assumption", "times": "18", "note": "Many starts of H2* fell apart as they relaxed on the learned potential PET-MAD, so the simulation lets it split and rejoin with no saddle, beside any path that has one. DFT didn't test that.", "reaction_energy_eV": {"rev-vdW-DF2": -1.48, "r²SCAN+rVV10": -1.76, "optB88-vdW": -1.35, "RPBE": -1.31}}, {"step": "C2* + H* → CHC*", "times": "9/2", "rev-vdW-DF2": [-0.2, 0.87, 3.8, 5.4, 6.6], "r²SCAN+rVV10": [-0.09, 0.95, 2.9, 4.7, 6.0], "optB88-vdW": [-0.26, 0.87, 3.8, 5.4, 6.6], "RPBE": [-0.26, 0.87, 3.8, 5.4, 6.6], "bonds_at_the_saddle": "C–H 1.53 Å", "log10_prefactor": 13.1}, {"step": "CHC* → CH* + C*", "times": "9/2", "rev-vdW-DF2": [0.23, 1.35, -0.8, 1.7, 3.4], "r²SCAN+rVV10": [0.16, 1.33, -0.7, 1.8, 3.5], "optB88-vdW": [0.19, 1.31, -0.4, 1.9, 3.6], "RPBE": [0.15, 1.32, -0.5, 1.9, 3.6], "bonds_at_the_saddle": "C–C 2.28 Å", "log10_prefactor": 13.5}, {"step": "C* + H* → CH*", "times": "9/2", "rev-vdW-DF2": [-0.05, 0.89, 3.9, 5.6, 6.7], "r²SCAN+rVV10": [0.08, 0.97, 3.1, 4.9, 6.1], "optB88-vdW": [-0.09, 0.9, 3.8, 5.5, 6.7], "RPBE": [-0.12, 0.87, 4.1, 5.7, 6.9], "bonds_at_the_saddle": "C–H 1.51 Å", "log10_prefactor": 13.4}, {"step": "CH* + H* → CH2*", "times": "9", "rev-vdW-DF2": [0.4, 0.89, 3.4, 5.1, 6.3], "r²SCAN+rVV10": [0.51, 0.98, 2.4, 4.3, 5.6], "optB88-vdW": [0.3, 0.86, 3.6, 5.3, 6.5], "RPBE": [0.27, 0.84, 3.9, 5.5, 6.7], "bonds_at_the_saddle": "C–H 1.22 Å", "log10_prefactor": 12.9}, {"step": "CH2* + H* → CH3*", "times": "9", "rev-vdW-DF2": [0.44, 0.6, 6.7, 7.8, 8.7], "r²SCAN+rVV10": [0.48, 0.63, 6.3, 7.6, 8.4], "optB88-vdW": [0.43, 0.6, 6.6, 7.8, 8.6], "RPBE": [0.4, 0.57, 6.9, 8.1, 8.8], "bonds_at_the_saddle": "C–H 1.57 Å", "log10_prefactor": 13.1}, {"step": "CH3* + H* → CH4*", "times": "9", "rev-vdW-DF2": [0.8, 1.03, 2.4, 4.4, 5.9], "r²SCAN+rVV10": [0.94, 1.16, 1.0, 3.3, 4.9], "optB88-vdW": [0.68, 0.98, 2.9, 4.8, 6.2], "RPBE": [0.62, 0.93, 3.4, 5.3, 6.6], "bonds_at_the_saddle": "C–H 1.43 Å", "log10_prefactor": 13.5}, {"step": "CH4* → CH4(g)", "times": "9", "rev-vdW-DF2": [0.22, 0.22, 11.6, 11.9, 12.0], "r²SCAN+rVV10": [0.36, 0.36, 10.1, 10.6, 11.0], "optB88-vdW": [0.22, 0.22, 11.6, 11.9, 12.0], "RPBE": [-0.17, 0.0, 13.0, 13.1, 13.1], "log10_prefactor": 13.8}]}]}, "competing_reactions": {"fastest_steps_of_each_reactant_and_ligand": {"Ir(acac)3*": [{"step": "Ir(acac)3* → Ir(CH3C(O)CC(CH3)O)(acac)2* + H*", "values": "as above"}, {"step": "Ir(acac)3* → Ir(acac)2* + acac*", "note": "Its top is the highest of several saddles.", "rev-vdW-DF2": [-3.38, 1.22, 1.1, 3.3, 4.9], "r²SCAN+rVV10": [-3.73, 1.22, 1.1, 3.3, 4.9], "optB88-vdW": [-3.03, 1.21, 1.3, 3.4, 4.9], "RPBE": [-2.54, 1.51, -2.0, 0.7, 2.7], "bonds_at_the_saddle": "Ir–O 2.03 Å", "log10_prefactor": 14.0}, {"step": "Ir(acac)3* + H* → Ir(acac)2* + Hacac*", "note": "Its top isn't a converged saddle, but is held where a learned potential's was.", "rev-vdW-DF2": [-2.79, 2.12, -7.9, -4.0, -1.3], "r²SCAN+rVV10": [-3.06, 2.26, -9.3, -5.2, -2.3], "optB88-vdW": [-2.45, 2.12, -7.8, -3.9, -1.2], "RPBE": [-1.86, 2.52, -12.1, -7.5, -4.3], "log10_prefactor": 14.7}, {"step": "Ir(acac)3* → Ir(acac)3(g)", "rev-vdW-DF2": [3.22, 3.22, -12.7, -6.7, -2.6], "r²SCAN+rVV10": [3.99, 3.99, -20.8, -13.5, -8.3], "optB88-vdW": [3.32, 3.32, -13.8, -7.6, -3.3], "RPBE": [0.34, 0.34, 13.0, 13.1, 13.1], "log10_prefactor": 21.6}], "H2*": [{"step": "H2* → H2(g)", "values": "as above"}, {"step": "H2* → 2 H*", "rev-vdW-DF2": [-1.48, 0.1, 10.3, 10.5, 10.6], "r²SCAN+rVV10": [-1.76, 0.04, 11.0, 11.0, 11.1], "optB88-vdW": [-1.35, 0.12, 10.1, 10.3, 10.5], "RPBE": [-1.31, 0.23, 9.0, 9.4, 9.6], "bonds_at_the_saddle": "H–H 0.77 Å", "log10_prefactor": 11.4}], "acac*": [{"step": "acac* → CH3C(O)CC(CH3)O* + H*", "values": "as above"}, {"step": "acac* → CH3C(CH)O* + CH3CO*", "rev-vdW-DF2": [-0.55, 0.65, 6.5, 7.7, 8.5], "r²SCAN+rVV10": [-0.6, 0.68, 6.2, 7.4, 8.3], "optB88-vdW": [-0.56, 0.64, 6.7, 7.8, 8.6], "RPBE": [-0.72, 0.66, 6.5, 7.6, 8.5], "bonds_at_the_saddle": "C–C 2.10 Å", "log10_prefactor": 13.4}]}, "the_precursor_alone": {"about": "One dose and purge of the precursor on the clean face at 400 °C, in rev-vdW-DF2's simulation.", "gases_given_off_less_taken_up_per_nm2": {"H2(g)": 8.7, "CO(g)": 5.0, "Ir(acac)3(g)": -0.83}, "left_on_each_nm2": {"C2*": 3.7}, "one_of_its_routes": "Ir(acac)3(g) → Ir(s) + 6 CO(g) + 21/2 H2(g) + 9/2 C2*", "steps": [{"step": "Ir(acac)3(g) → Ir(acac)3*", "values": "as above"}, {"step": "Ir(acac)3* → Ir(CH3C(O)CC(CH3)O)(acac)2* + H*", "values": "as above"}, {"step": "Ir(CH3C(O)CC(CH3)O)(acac)2* → Ir(acac)2* + CH3C(O)CC(CH3)O*", "values": "as above"}, {"step": "Ir(acac)2* → Ir(acac)* + acac*", "values": "as above"}, {"step": "Ir(acac)* → Ir(CH3C(O)CC(CH3)O)* + H*", "values": "as above"}, {"step": "Ir(CH3C(O)CC(CH3)O)* → Ir* + CH3C(O)CC(CH3)O*", "values": "as above"}, {"step": "acac* → CH3C(O)CC(CH3)O* + H*", "values": "as above"}, {"step": "CH3C(O)CC(CH3)O* → CH3C(O)CC(CH2)O* + H*", "times": "3", "values": "as above"}, {"step": "CH3C(O)CC(CH2)O* → CH3C(O)CC(CH)O* + H*", "times": "3", "values": "as above"}, {"step": "CH3C(O)CC(CH)O* → CH2C(O)CC(CH)O* + H*", "times": "3", "values": "as above"}, {"step": "CH2C(O)CC(CH)O* → CH2C(O)CCO* + CH*", "times": "3", "values": "as above"}, {"step": "CH2C(O)CCO* → CHC(O)CCO* + H*", "times": "3", "values": "as above"}, {"step": "CHC(O)CCO* → CHC(C)O* + CO*", "times": "3", "values": "as above"}, {"step": "CHC(C)O* → CCO* + CH*", "times": "3", "values": "as above"}, {"step": "CCO* → CO* + C*", "times": "3", "values": "as above"}, {"step": "CO* → CO(g)", "times": "6", "values": "as above"}, {"step": "CH* → C* + H*", "times": "3/2", "values": "as above"}, {"step": "CH* + C* → CHC*", "times": "9/2", "values": "as above"}, {"step": "CHC* → C2* + H*", "times": "9/2", "values": "as above"}, {"step": "2 H* → H2*, with no saddle by assumption", "times": "21/2", "values": "as above"}, {"step": "H2* → H2(g)", "times": "21/2", "values": "as above"}, {"step": "Ir* → Ir(s)", "values": "as above"}]}, "by_thermodynamics": {"about": "Each reactant's most favourable overall reaction by itself or with the film, whatever its rate, among the calculated solids and this network's gases, by rev-vdW-DF2's free energy at 300 °C.", "Ir(acac)3": {"reaction": "Ir(acac)3(g) → Ir(s) + 27/4 C(s) + 3 CO2(g) + 21/4 CH4(g)", "electronic energy, and free energy at 200, 300 and 400 °C with each gas at 1 bar, in eV": {"rev-vdW-DF2": [-4.68, -9.81, -10.78, -11.72], "r²SCAN+rVV10": [-4.52, -9.65, -10.61, -11.55], "optB88-vdW": [-4.56, -9.69, -10.65, -11.59], "RPBE": [-5.51, -10.64, -11.61, -12.55]}, "agreement": "The functionals agree on the sign at 300 °C, where they differ by up to 1.00 eV, or 9% of its mean size."}, "H2": "none"}, "decomposition_in_the_gas": {"method": "Single points in Gaussian bases in our DFT code, on PBE0-D3(BJ) structures, for the single steps that a search with the learned potential OrbMol-v2 found likeliest. Saddles have transition-state theory's rates, and bonds that break without one a ceiling, from rejoining at every collision. The rates are for 10 Pa of the vapour in 100 Pa of N2, and are forward ones alone, so less is lost where the products rejoin. Surfaces, chains and routes of several steps aren't counted, and can be far faster. Against 5 measured rates of silanes' and aluminium alkyls' eliminations at high pressure, the rates were off by a mean factor of 18.1 in ωB97M-V, 19.8 in PBE0-D3(BJ) and 86.0 in r²SCAN-D4. As free-energy barriers, in ωB97M-V, 8 differences between them of over 0.2 eV (0.68 on average) were 29% off, and 100% had the right sign. So ωB97M-V missed our pass mark (tenfold, with differences under 50% off and 85% right in sign). No transition metal's rate was checked, nor the slowing at low pressure. These rates aren't in the simulation.", "Ir(acac)3": {"fastest_at_400_°C": "Ir(acac)3 → Ir(acac)2 + acac", "log10 of a ceiling on the calculated channels' forward rate per second at 200, 300 and 400 °C": {"ωB97M-V": [-12.3, -6.2, -2.0], "PBE0-D3(BJ)": [-11.5, -5.6, -1.4], "r²SCAN-D4": [-12.6, -6.5, -2.2], "ωB97M(2)": [-14.3, -7.9, -3.4]}}, "H2": {"fastest_at_400_°C": "H2 → 2 H", "log10 of a ceiling on the calculated channels' forward rate per second at 200, 300 and 400 °C": {"ωB97M-V": [-39.8, -31.6, -25.8], "PBE0-D3(BJ)": [-38.0, -30.1, -24.5], "r²SCAN-D4": [-39.4, -31.3, -25.6], "ωB97M(2)": [-39.8, -31.6, -25.8], "CCSD(T)": [-40.2, -31.9, -26.1]}}}}, "simulated_growth": {"about": "Simulated every 25 °C. Growth is the metal's atoms a nm² in the last cycle, and counts from 0.15. It's unlimited, as in chemical vapour deposition, if it's over 30 or if a dose of the precursor by itself still deposits over a quarter as much after 200 to 1,900 s of it, on the shared steps, which lack any traps or routes that this cycle's add. That deposit may then still be changing, by tenfold or more. What one reactant deposits otherwise is named at about that share, and etching is a net loss of the metal. Such rates assume an endless supply of gas. Self-limited growth needn't be saturated, since the cycle may clear the residues that stop a reactant by itself. A window is where growth is self-limited, the metal's share of the deposit is within 9 at.% of the film's, the precursor doesn't go on depositing with its residues, and no foreign solid is named. One is named only if it's favoured at the end of every dose (in unlimited growth, of the precursor's), among the elements and the incomplete set of compounds, nearly all binary, that were calculated. The face also has to hold over one atom a nm² of each of its foreign elements, even if only in whole ligands, so a solid may be favoured within a window too. Of several, the one that gains most for each of its atoms is named, though another may be more stable. All four functionals put every checked deposition from a halide, a carbonyl or RuO4 too far uphill, by about half of its enthalpy's mean size, so a lack of growth, or etching, may be false even where they agree.", "doubt": "In the model all sites are alike, and each fragment and top has the best place that was found, so on this face every site can act as the step's edge, and the terraces have no paths of their own. The precursor's carbon has no sink in the model's main runs, so any that stays shuts the face, and limits the growth by assumption. A lack of deposition by the precursor alone, or a window's upper end, is therefore no sign that it's stable. In the other limit, if its carbon can also become graphite with no barrier, which may be too easy, the precursor alone first goes on depositing at 250 °C in rev-vdW-DF2. Only bare C atoms and chains become graphite, so any other fragments can jam the face, and delay that by over 100 K.", "rev-vdW-DF2": {"outcomes": {"50 to 150 °C": "no growth of Ir, with solid C favoured", "175 to 200 °C": "no growth of Ir", "225 to 650 °C": "self-limited growth"}, "°C": [100, 150, 200, 250, 300, 350, 400], "Ir in a cycle": [0, 0, 0.078, 0.69, 0.86, 0.85, 0.83], "Ir from the precursor alone, with no sink for its carbon": [0, 0, 0, 0, 0, 0, 0], "Ir from the precursor alone, if its residues can form solids, and its carbon graphite, with no barrier": [0, 0, 0.024, 0.55, 4.5, 26, 120], "C left in broken ligands by its first dose": [14, 14, 12, 8.1, 7.8, 7.7, 7.5], "at_200_°C_where_the_cycles_give_no_growth": {"left_on_each_nm2": {"CO*": 8.4, "H*": 4.2}, "most_limiting_step": "CO* → CO(g), in the dose and purge of Ir(acac)3. Its barrier on the bare face is 2.45 eV. Made ten times faster both ways, it raises the growth a few cycles later from 0.078 to 0.32, the most of 29 tried that pile up no residue. Over the last 20 of 200 more cycles the mean growth is 0.33 with that haste, and 0.078 without."}}, "r²SCAN+rVV10": {"outcomes": {"50 to 75 °C": "no growth of Ir, with solid C favoured", "100 to 125 °C": "no growth of Ir", "150 to 200 °C": "no growth of Ir, with solid C favoured", "225 °C": "no growth of Ir", "250 to 650 °C": "self-limited growth"}, "°C": [100, 150, 200, 250, 300, 350, 400], "Ir in a cycle": [0, 0, 0.022, 0.26, 1.0, 1.2, 1.2], "Ir from the precursor alone, with no sink for its carbon": [0, 0, 0, 0, 0, 0, 0], "Ir from the precursor alone, if its residues can form solids, and its carbon graphite, with no barrier": [0, 0, 0.011, 0.15, 1.6, 13, 79], "C left in broken ligands by its first dose": [12, 14, 14, 12, 9.7, 11, 11], "at_225_°C_where_the_cycles_give_no_growth": {"left_on_each_nm2": {"CO*": 9.0, "H*": 5.5}, "most_limiting_step": "CO* → CO(g), in the dose and purge of Ir(acac)3. Its barrier on the bare face is 2.71 eV. Made ten times faster both ways, it raises the growth a few cycles later from 0.063 to 0.3, the most of 31 tried that pile up no residue. Over the last 20 of 200 more cycles the mean growth is 0.3 with that haste, and 0.063 without."}}, "optB88-vdW": {"outcomes": {"50 to 200 °C": "no growth of Ir, with solid C favoured", "225 to 650 °C": "self-limited growth"}, "°C": [100, 150, 200, 250, 300, 350, 400], "Ir in a cycle": [0, 0, 0.11, 0.83, 0.89, 0.86, 0.82], "Ir from the precursor alone, with no sink for its carbon": [0, 0, 0, 0, 0, 0, 0], "Ir from the precursor alone, if its residues can form solids, and its carbon graphite, with no barrier": [0, 0.0056, 0.042, 0.84, 7.5, 50, 230], "C left in broken ligands by its first dose": [14, 14, 12, 8.3, 8.0, 7.7, 7.4], "at_200_°C_where_the_cycles_give_no_growth": {"left_on_each_nm2": {"CO*": 7.9, "H*": 1.3}, "most_limiting_step": "CO* → CO(g), in the dose and purge of Ir(acac)3. Its barrier on the bare face is 2.40 eV. Made ten times faster both ways, it raises the growth a few cycles later from 0.11 to 0.4, the most of 23 tried that pile up no residue. Over the last 20 of 200 more cycles the mean growth is 0.41 with that haste, and 0.11 without."}}, "RPBE": {"outcomes": {"50 to 650 °C": "no growth of Ir"}, "°C": [100, 150, 200, 250, 300, 350, 400], "Ir in a cycle": [0, 0, 0, 0, 0, 0, 0], "Ir from the precursor alone, with no sink for its carbon": [0, 0, 0, 0, 0, 0, 0], "Ir from the precursor alone, if its residues can form solids, and its carbon graphite, with no barrier": [0, 0, 0, 0, 0, 0, 0], "C left in broken ligands by its first dose": [0, 0, 0, 0, 0, 0, 0], "at_400_°C_where_the_cycles_give_no_growth": {"left_on_each_nm2": {}}}, "rev-vdW-DF2, if every adsorbate crowds every other": {"50 to 200 °C": "no growth of Ir, with solid C favoured", "225 to 650 °C": "self-limited growth"}}, "one_simulated_cycle": {"about": "Cycle 3 of rev-vdW-DF2's simulation at 325 °C, on each nm². Only the largest amounts are given.", "doses": [{"dose": "Ir(acac)3", "gases_given_off_less_taken_up": {"H2(g)": 9.1, "CO(g)": 5.2, "Ir(acac)3(g)": -0.87}, "left_after_its_purge": {"C2*": 3.9}}, {"dose": "H2", "gases_given_off_less_taken_up": {"H2(g)": -14, "CH4(g)": 6.5, "C2H4(g)": 0.65}, "left_after_its_purge": {}}]}, "simulated_window_up_to_400_°C": {"rev-vdW-DF2": "225 to 400 °C", "r²SCAN+rVV10": "250 to 400 °C", "optB88-vdW": "225 to 400 °C", "RPBE": "none", "agreement": "The functionals disagree on whether there is one.", "rev-vdW-DF2, if every adsorbate crowds every other": "225 to 400 °C", "what the precursor's own deposition leaves of each window if its carbon can also become graphite with no barrier": {"rev-vdW-DF2": "225 °C", "r²SCAN+rVV10": "250 °C", "optB88-vdW": "none"}, "caveat": "Within rev-vdW-DF2's window, a long dose of the precursor by itself favours solid C. It might go on decomposing on that solid, which the model can't show, so a real window may end far lower.", "solids_within_a_cycle": "At 325 °C rev-vdW-DF2 favours solid C after Ir(acac)3, by 0.65 eV an atom. The model keeps such atoms on top, for another dose to remove, so a real film may be less pure, or that solid."}}